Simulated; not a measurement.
{"conductor": "TiSi2 (C54)", "space_group": "Fddd (70)", "shape": "a free-standing (010) film with both faces ending in Si that, as cut, lies 0.72 Å above the next layer, of Ti", "atoms_in_the_bare_cut's_repeat": "Ti9Si18", "nominal_thickness_nm_at_r²SCAN's_lattice": 1.85, "series": ["The (010) films of TiSi2 (C54) with both faces ending in Si that, as cut, lies 0.72 Å above the next layer, of Ti", "Conductors' bare films of about 1.8 nm in thickness"], "about": "The ballistic conductance counts the channels that are open along the current, with the atoms at rest. It's the most that this perfect periodic structure could pass, with ideal contacts, and isn't a resistivity: a real line conducts far less once it's longer than a mean free path, and roughness can scatter its surface's states most.", "method": "Plane-wave PAW DFT in VASP, in r²SCAN, PBEsol and RPBE, at 450 eV, with the datasets Si and Ti_pv, about 15 Å of vacuum and no dipole correction. The structure is r²SCAN's, and in PBEsol and RPBE it's scaled evenly to that method's own bulk volume, without being relaxed again. The self-consistent run, which gives the work function, has a Gaussian smearing of 0.06 eV, and k-points that span 60 Å or more. In its fixed potential we took the bands and their slopes at 240 k-points in r²SCAN. Our own script then continued each level linearly across its cell of that mesh, found the chemical potential at 300 K, and averaged the number of open channels over the electrons' energies. The bulk's values are calculated likewise, along the same direction. The nominal thickness is that of a layer that holds the conductor's atoms at the bulk's mean volume for an atom. The excess energy is at 0 K, over as much of the bulk crystal as its atoms make. 1 fΩ m² is 10⁻¹⁵ Ω m², and one quantum is 77.5 µS.", "structure_found_by": "It's a flat cut through the crystal. It keeps r²SCAN's bulk lattice along its plane, in the shortest repeat. PBEsol relaxed all its atoms, both as cut and from a shaken start with no symmetry. The shaken one ended 0.038 eV lower, and r²SCAN then relaxed that. Longer repeats and other packings weren't searched, so it needn't be the lowest form, and a real film might reconstruct or break up. r²SCAN's relaxation has 0.1 eV of smearing, and k-points that span 40 Å or more. With those it also tried a start with parallel moments and one with mixed signs. No moment of 0.1 μB stayed that lowers the cell by 3 meV, so the final runs start with no spin.", "tests": "Our sums gave free electrons' exact conductance within 1% in one, two and three dimensions, but they can miscount at a node or a small gap, usually upwards, unless the mesh there is very fine. Several metals' bulk conductances are within about 1% of those that a second code, our DFT code, gave by another method, and CoSi's and CuAl2's within 3%. A finer mesh moved most tested bulks' by at most about 1%. In seven films, of Cu, Ru, Mo, NiAl, MoP, CoSi and NbAs, a cutoff of 600 eV, 5 Å more vacuum, denser k-points or a finer mesh for the bands moved r²SCAN's conductance by at most 1.1%, its excess energy by 0.4% and its work function by 0.03 eV (0.7%). ", "lab_check": "The conductance hasn't been checked against measurements. The work functions missed our check, on 24 clean faces of ten elements, in films of 1.5 nm or more, against Derry, Kern and Worth's recommended values (as arXiv:1902.07811 quotes them). On average r²SCAN's were 0.28 eV (5.9%) off, PBEsol's 0.20 eV (4.2%) and RPBE's 0.41 eV (8.7%), mostly too low, where our mark was 5%. Their changes between faces were 38 to 43% off, against a mark of 35%, though about 89% had the right sign.", "results": {"r²SCAN": {"ballistic_conductance_along": {"[100]": {"in_quanta_of_2e2_over_h_per_nm_of_width": 13.4, "per_area_of_the_cross_section_per_fOhm_m2": 0.559, "the_bulk's_per_fOhm_m2": 0.669, "over_the_bulk's": 0.836, "quanta_with_the_chemical_potential_shifted_by_eV": {"-0.2": 14.8, "-0.1": 14.0, "+0.1": 11.6, "+0.2": 10.8}, "conductivity_over_the_bulk's_if_all_states_had_one_lifetime": 0.598}, "[10-1]": {"in_quanta_of_2e2_over_h_per_nm_of_width": 10.5, "per_area_of_the_cross_section_per_fOhm_m2": 0.439, "the_bulk's_per_fOhm_m2": 0.583, "over_the_bulk's": 0.754, "quanta_with_the_chemical_potential_shifted_by_eV": {"-0.2": 11.2, "-0.1": 10.9, "+0.1": 9.87, "+0.2": 9.5}, "conductivity_over_the_bulk's_if_all_states_had_one_lifetime": 0.517}}, "density_of_states_at_the_chemical_potential_per_eV_and_atom_of_the_conductor": 0.417, "the_bulk's_density_of_states": 0.356, "work_function_eV": 4.52, "excess_energy_eV_per_atom": 0.18, "excess_energy_per_nominal_surface_J_m2": 1.91}, "PBEsol": {"lengths_scaled_by": 0.9958, "ballistic_conductance_along": {"[100]": {"in_quanta_of_2e2_over_h_per_nm_of_width": 13.3, "per_area_of_the_cross_section_per_fOhm_m2": 0.558, "the_bulk's_per_fOhm_m2": 0.672, "over_the_bulk's": 0.83, "quanta_with_the_chemical_potential_shifted_by_eV": {"-0.2": 14.7, "-0.1": 14.3, "+0.1": 11.5, "+0.2": 10.8}, "conductivity_over_the_bulk's_if_all_states_had_one_lifetime": 0.577}, "[10-1]": {"in_quanta_of_2e2_over_h_per_nm_of_width": 10.5, "per_area_of_the_cross_section_per_fOhm_m2": 0.441, "the_bulk's_per_fOhm_m2": 0.586, "over_the_bulk's": 0.754, "quanta_with_the_chemical_potential_shifted_by_eV": {"-0.2": 10.9, "-0.1": 10.9, "+0.1": 9.78, "+0.2": 9.46}, "conductivity_over_the_bulk's_if_all_states_had_one_lifetime": 0.506}}, "density_of_states_at_the_chemical_potential_per_eV_and_atom_of_the_conductor": 0.461, "the_bulk's_density_of_states": 0.38, "work_function_eV": 4.51, "excess_energy_eV_per_atom": 0.204, "excess_energy_per_nominal_surface_J_m2": 2.18}, "RPBE": {"lengths_scaled_by": 1.0101, "ballistic_conductance_along": {"[100]": {"in_quanta_of_2e2_over_h_per_nm_of_width": 13.2, "per_area_of_the_cross_section_per_fOhm_m2": 0.548, "the_bulk's_per_fOhm_m2": 0.661, "over_the_bulk's": 0.828, "quanta_with_the_chemical_potential_shifted_by_eV": {"-0.2": 14.9, "-0.1": 14.1, "+0.1": 11.6, "+0.2": 10.7}, "conductivity_over_the_bulk's_if_all_states_had_one_lifetime": 0.59}, "[10-1]": {"in_quanta_of_2e2_over_h_per_nm_of_width": 10.4, "per_area_of_the_cross_section_per_fOhm_m2": 0.432, "the_bulk's_per_fOhm_m2": 0.576, "over_the_bulk's": 0.751, "quanta_with_the_chemical_potential_shifted_by_eV": {"-0.2": 11.2, "-0.1": 10.9, "+0.1": 9.79, "+0.2": 9.46}, "conductivity_over_the_bulk's_if_all_states_had_one_lifetime": 0.516}}, "density_of_states_at_the_chemical_potential_per_eV_and_atom_of_the_conductor": 0.467, "the_bulk's_density_of_states": 0.397, "work_function_eV": 4.34, "excess_energy_eV_per_atom": 0.163, "excess_energy_per_nominal_surface_J_m2": 1.69}}, "agreement_on_the_conductance_per_area": {"[100]": {"range_across_methods_as_percent_of_their_mean": 2, "it_is": "below the bulk's in every method"}, "[10-1]": {"range_across_methods_as_percent_of_their_mean": 2, "it_is": "below the bulk's in every method"}}, "inside_the_film": {"about": "In r²SCAN. The shares of the conductance along [100] weigh each state by its projections on the atoms' spheres, which favour d orbitals.", "layers": 27, "spacings_of_the_top_layers_in_the_bulk_and_here_A": [[0.72, 0.596], [0.72, 0.671], [0.617, 0.477]], "percent_of_the_conductance_by_layer_from_the_top": [["Si", 1.7], ["Ti", 12.1], ["Si", 1.1], ["Si", 0.9], ["Ti", 8.1], ["Si", 0.9], ["Si", 1.0], ["Ti", 8.3], ["Si", 0.9], ["Si", 0.8], ["Ti", 8.4], ["Si", 0.9], ["Si", 0.9], ["Ti", 8.0], ["Si", 0.9], ["Si", 0.9], ["Ti", 8.4], ["Si", 0.8], ["Si", 0.9], ["Ti", 8.3], ["Si", 1.0], ["Si", 0.9], ["Ti", 8.1], ["Si", 0.9], ["Si", 1.1], ["Ti", 12.1], ["Si", 1.6]]}, "structure_in_r²SCAN": {"repeat_A": [[4.7813, 0.0, 0.0], [2.3906, 4.2622, 0.0]], "currents'_directions": {"[100]": [1.0, 0.0, 0.0], "[10-1]": [0.489, 0.872, 0.0]}, "atoms_A": [["Si", 1.512, 2.479, 7.688], ["Ti", -0.073, 4.353, 8.284], ["Si", -1.158, 2.148, 8.955], ["Si", 2.313, 4.253, 9.432], ["Ti", 1.144, 2.121, 10.314], ["Si", -0.02, 4.276, 11.025], ["Si", -1.228, 2.143, 11.603], ["Ti", 2.356, 4.271, 12.303], ["Si", 1.166, 2.136, 13.063], ["Si", -0.033, 4.27, 13.689], ["Ti", -1.222, 2.133, 14.409], ["Si", 2.363, 4.268, 15.123], ["Si", 1.167, 2.139, 15.731], ["Ti", -0.026, 4.273, 16.454], ["Si", -1.224, 2.144, 17.177], ["Si", 2.363, 4.278, 17.786], ["Ti", 1.168, 2.149, 18.5], ["Si", -0.034, 4.275, 19.22], ["Si", -1.226, 2.146, 19.846], ["Ti", 2.355, 4.274, 20.606], ["Si", 1.162, 2.139, 21.306], ["Si", -0.022, 4.268, 21.884], ["Ti", -1.247, 2.16, 22.595], ["Si", 2.311, 4.29, 23.477], ["Si", 1.231, 2.133, 23.954], ["Ti", -0.074, 4.19, 24.625], ["Si", -0.88, 1.801, 25.221]]}, "run_times": ["r²SCAN relaxation of a bulk crystal, in VASP, 2 runs (6 atoms): 101 to 345 s each on 16 vCPUs (AMD EPYC).", "r²SCAN bands of a bulk crystal, in VASP (6 atoms): 865 s on 32 vCPUs (AMD EPYC).", "PBEsol relaxation of a bulk crystal, in VASP, 2 runs (6 atoms): 52 to 232 s each on 16 vCPUs (AMD EPYC).", "PBEsol bands of a bulk crystal, in VASP (6 atoms): 338 s on 32 vCPUs (Intel Xeon).", "RPBE relaxation of a bulk crystal, in VASP, 2 runs (6 atoms): 48 to 154 s each on 16 vCPUs (AMD EPYC).", "RPBE bands of a bulk crystal, in VASP (6 atoms): 447 s on 32 vCPUs (AMD EPYC).", "PBEsol relaxation of a film, in VASP, 2 runs (27 atoms): 577 to 3,656 s each on 32 vCPUs (AMD EPYC).", "r²SCAN relaxation of a film, in VASP (27 atoms): 4,726 s on 32 vCPUs (AMD EPYC).", "r²SCAN single point of a film, in VASP, 2 runs (27 atoms): 3,371 to 4,644 s each on 32 vCPUs (Intel Xeon).", "r²SCAN bands of a film, in VASP (27 atoms): 7,994 s on 32 vCPUs (Intel Xeon).", "r²SCAN single point of a bulk crystal, in VASP (6 atoms): 340 s on 16 vCPUs (Intel Xeon).", "PBEsol bands of a film, in VASP (27 atoms): 2,618 s on 32 vCPUs (AMD EPYC).", "PBEsol single point of a bulk crystal, in VASP (6 atoms): 124 s on 16 vCPUs (AMD EPYC).", "RPBE bands of a film, in VASP (27 atoms): 3,903 s on 32 vCPUs (Intel Xeon).", "RPBE single point of a bulk crystal, in VASP (6 atoms): 113 s on 16 vCPUs (AMD EPYC)."]}